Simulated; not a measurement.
{"material": "HfO2 with Sr on 3.12% of the cation sites and compensating vacancies on 1.56% of the O sites, as a (001) film at +3% biaxial strain", "wanted": "its permittivity, stiffness and piezoelectric constants", "series": ["Fluorite oxides with 1 Sr on cation sites and 1 anion vacancy, in a cell of 32 formula units, as a (001) film at +3% strain: the host changes", "HfO2 with 1 Sr on cation sites and 1 anion vacancy, in a cell of 32 formula units, as a (001) film: the strain changes", "HfO2 with 1 X on cation sites and 1 anion vacancy, in a cell of 32 formula units, as a (001) film at +3% strain: the element X changes"], "method": "Plane-wave PAW DFT in our DFT code, at 0 K, in a neutral periodic cell of 32 formula units, Hf31SrO63, with a smooth cutoff centred at 570 eV (510 in HSE06). Structures were searched with the learned potential PET-MAD, and relaxed on the forces of r²SCAN+rVV10. The cations are in one fixed quasi-random arrangement. Vacancies and guest anions are on the lowest sites that a search of each stress-free phase found. The search for the tetragonal phase leans against forms in which Hf and Zr lose their eighth bond, so such a form can lie lower. The film is a bulk cell with no surfaces, whose plane is held at this strain from the same composition's stress-free polar phase (positive is tensile). It can stretch and shear out of that plane. The other phases are clamped to that plane, each in the lowest of the orientations that fit it best. One that wasn't found may last in an orientation that fits less well. Values in r²SCAN, PBEsol and LDA are each relaxed again in that functional, on its own lattice. Gaps are between the last filled and the first empty level on four k-points that include Γ, after a search for lower electronic states, and HSE06's are on the r²SCAN+rVV10 structures. Optical permittivities and Born charges are by perturbation theory, on k-points that our DFT code refines. The ions' harmonic response, the stiffness and the Berry phases are by finite differences on the k-point (¼, ¼, ¼).", "definitions": "Permittivities are relative and at fixed strain, stiffnesses are at fixed field, and piezoelectric constants are the proper ones. All are those of one domain, with no part from moving walls, hopping defects or a change of phase. Axes 1, 2 and 3 are x, y and z, which lie along or near each cell's a, b and c. In the polar phase a is the long axis, and c points along the polarisation as counted from the fluorite structure. The tetragonal phase has a cell like the fluorite's, and its fourfold axis is that of its largest shift, which is usually a. d33f is along the normal of the film, with the plane across it clamped. A mean is a third of the trace. Stiffnesses are the slopes of the stress in the strained state, and C13 is that of σ3. The effective polar frequency is that at which one vibration with all the Born charges' strength would give the ions' part of the permittivity. The shifts are means along axis 3, for a field or a strain along it, and linearity is tested only there. Coordinations are Hoppe's effective ones.", "known_errors": ["Mean errors of r²SCAN+rVV10 against measurements at room temperature, with marks that were set beforehand: monoclinic and polar fluorites' static permittivity, 17% on 4 values (mark 25%); bulk yttria-stabilised zirconia's static permittivity, 21% on 4 values (mark 20%) and 44% on 1 change with doping, which misses; doped tetragonal and cubic films' static permittivity, 41% on 6 values (mark 25%), which misses; yttria-stabilised zirconia's optical permittivity, 9% on 1 value (mark 10%).", "For HfO2 and its alloys alone, the sizes were off by these amounts: static permittivity −31 to +145% (8 values).", "For ZrO2 and its alloys alone, the sizes were off by these amounts: static permittivity −11 to +27% (6 values); optical permittivity +9% (1 value).", "Laboratories differ by up to about half on these permittivities. Stiffnesses, piezoelectric constants, strained films and uncompensated vacancies weren't checked against measurements.", "Against denser k-meshes, in one or two doped cells, the semilocal permittivities, stiffnesses and e33 moved by 0.2% at most, and the shears' e by under 2%, but the one k-point splits tetragonal HfO2's two equal principal values by up to 6%.", "In 16 polar cells VASP, along our DFT code's patterns of shifts, differed on average by 2.9% in the ions' part of ε33, 3.7% in e33 and 0.6% in C33.", "In 3 doped hafnias, the standard deviation between two or three quasi-random arrangements was 0 to 2% in the monoclinic phase's mean static permittivity, 1 to 5% in the polar one's, 18 to 39% in the tetragonal one's and 7 to 43% in e33.", "In 5 doped zirconias, the standard deviation between two or three quasi-random arrangements was 0 to 1% in the monoclinic phase's mean static permittivity, 1 to 10% in the polar one's, 2 to 7% in the tetragonal one's and 3 to 32% in e33."], "doubts": ["Some of these results are doubtful; see the notes after them."], "phases": {"polar orthorhombic (Pca2₁)": {"mean_static_permittivity": {"r²SCAN+rVV10": 25.7, "PBEsol": 27.7, "LDA": 25.1}, "static_permittivity_normal_to_the_film": {"r²SCAN+rVV10": 27.2, "PBEsol": 29.2, "LDA": 25.2}, "static_permittivity_11_22_33": {"r²SCAN+rVV10": [20.6, 29.4, 27.2], "PBEsol": [21.9, 32.1, 29.2], "LDA": [21.4, 28.6, 25.2]}, "mean_optical_permittivity": {"r²SCAN+rVV10": 4.64, "PBEsol": 5.04, "LDA": 5.09}, "e33_C_per_m2": {"r²SCAN+rVV10": -2.78, "PBEsol": -2.83, "LDA": -2.41}, "e31_C_per_m2": {"r²SCAN+rVV10": -4.68, "PBEsol": -4.87, "LDA": -3.26}, "e32_C_per_m2": {"r²SCAN+rVV10": -2.64, "PBEsol": -2.77, "LDA": -2.14}, "e15_C_per_m2": {"r²SCAN+rVV10": -0.88, "PBEsol": -0.89, "LDA": -0.68}, "e24_C_per_m2": {"r²SCAN+rVV10": 0.15, "PBEsol": 0.18, "LDA": 0.34}, "d33f_pm_per_V": {"r²SCAN+rVV10": -9.91, "PBEsol": -12.01, "LDA": -7.56}, "C11_C22_C33_GPa": {"r²SCAN+rVV10": [100, 327, 320], "PBEsol": [82, 306, 303], "LDA": [223, 346, 330]}, "C23_C13_C12_GPa": {"r²SCAN+rVV10": [84, 14, 2], "PBEsol": [79, 11, -4], "LDA": [100, 67, 55]}, "C44_C55_C66_GPa": {"r²SCAN+rVV10": [82, 42, 89], "PBEsol": [76, 33, 83], "LDA": [83, 61, 98]}, "gap_eV": {"r²SCAN+rVV10": 3.96, "PBEsol": 3.56, "LDA": 3.41, "HSE06": 5.1}, "lattice_constants_A": {"r²SCAN+rVV10": [5.401, 5.173, 4.99], "PBEsol": [5.397, 5.174, 4.987], "LDA": [5.349, 5.132, 4.929]}, "no_value": {"r²SCAN": "It relaxed to a structure nearer to the monoclinic phase. It ended 0.10 Å rms from the pure monoclinic phase, with 0 atoms over 0.7 Å from its sites, and 11% of the way to the tetragonal phase."}, "what_explains_them_in_r²SCAN+rVV10": {"angles_deg": [90.1, 89.6, 90.0], "volume_per_cation_site_A3": 34.85, "density_g_per_cm3": 9.871, "by_element": {"Sr": {"coordination": 6.4, "bond_A": 2.471, "bader_charge_e": 1.6, "mean_born_charge_e": 2.62, "shift_against_O_pm_per_MV_per_cm": 0.92, "shift_against_O_pm_per_percent_of_strain": -3.12}, "Hf": {"coordination": 6.3, "bond_A": 2.137, "bader_charge_e": 2.73, "mean_born_charge_e": 5.17, "shift_against_O_pm_per_MV_per_cm": 1.01, "shift_against_O_pm_per_percent_of_strain": -1.77}, "O": {"coordination": 3.2, "bond_A": 2.141, "bader_charge_e": -1.37, "mean_born_charge_e": -2.58}}, "mean_stress_in_the_plane_GPa": 10.9, "anions'_mean_polar_shift_A": 0.234, "vacancies'_and_guest_anions'_sites": [{"what": "anion vacancy", "bonded_sites": ["Hf", "Hf", "Sr"], "nearest_dopant_A": 2.1}], "effective_polar_frequency_per_cm": 264, "ions'_part_of_the_permittivity_33": {"linear": 22.6, "between fields of ±1 MV/cm": 22.7}, "with_the_ions_clamped": {"e33_C_per_m2": 0.49, "C33_GPa": 413}, "ions'_part_of_e33_C_per_m2": {"linear": -3.27, "between strains of ±0.5%": -3.29}}}, "tetragonal (P4₂/nmc)": {"not_found": "It relaxed to a structure nearer to the polar phase. It ended 0.17 Å rms from the pure polar phase, with 1 atom over 0.7 Å from its sites, and 17% of the way to the monoclinic phase."}, "monoclinic (P2₁/c)": {"orientation": "It has its long axis (when stress-free) in the film's plane and its twofold axis in the film's plane.", "mean_static_permittivity": {"r²SCAN+rVV10": 17.9, "r²SCAN": 18.4, "PBEsol": 18.8, "LDA": 17.8}, "static_permittivity_normal_to_the_film": {"r²SCAN+rVV10": 19.5, "r²SCAN": 19.9, "PBEsol": 20.6, "LDA": 19.7}, "static_permittivity's_principal_values": {"r²SCAN+rVV10": [15.3, 18.7, 19.6], "r²SCAN": [15.8, 19.4, 20.1], "PBEsol": [16.1, 19.7, 20.6], "LDA": [15.2, 18.6, 19.7]}, "mean_optical_permittivity": {"r²SCAN+rVV10": 4.51, "r²SCAN": 4.48, "PBEsol": 4.87, "LDA": 4.9}, "gap_eV": {"r²SCAN+rVV10": 4.36, "r²SCAN": 4.44, "PBEsol": 3.88, "LDA": 3.8, "HSE06": 5.47}, "lattice_constants_A": {"r²SCAN+rVV10": [5.401, 5.173, 5.09], "r²SCAN": [5.417, 5.186, 5.104], "PBEsol": [5.397, 5.174, 5.091], "LDA": [5.349, 5.132, 5.047]}, "what_explains_them_in_r²SCAN+rVV10": {"angles_deg": [90.2, 99.5, 90.0], "volume_per_cation_site_A3": 35.06, "density_g_per_cm3": 9.811, "by_element": {"Sr": {"coordination": 5.7, "bond_A": 2.392, "bader_charge_e": 1.59, "mean_born_charge_e": 2.67, "shift_against_O_pm_per_MV_per_cm": 0.95}, "Hf": {"coordination": 6.5, "bond_A": 2.127, "bader_charge_e": 2.72, "mean_born_charge_e": 5.1, "shift_against_O_pm_per_MV_per_cm": 0.59}, "O": {"coordination": 3.4, "bond_A": 2.132, "bader_charge_e": -1.36, "mean_born_charge_e": -2.55}}, "mean_stress_in_the_plane_GPa": 3.5, "vacancies'_and_guest_anions'_sites": [{"what": "anion vacancy", "bonded_sites": ["Hf", "Hf", "Sr"], "nearest_dopant_A": 2.1}], "effective_polar_frequency_per_cm": 330, "ions'_part_of_the_permittivity_33": {"linear": 14.9, "between fields of ±1 MV/cm": 14.9}}}}, "changes": {"from": "HfO2 with Sr on 3.12% of the cation sites and compensating vacancies on 1.56% of the O sites, as a (001) film at 0% biaxial strain", "the polar phase's static permittivity normal to the film": {"r²SCAN+rVV10": 5.2, "PBEsol": 6.3, "LDA": 3.6, "methods_agree_on_the_sign": "yes"}, "the polar phase's e33, in C/m²": {"r²SCAN+rVV10": -1.39, "PBEsol": -1.51, "LDA": -0.95, "methods_agree_on_the_sign": "yes"}, "the polar phase's d33 with its plane clamped, in pm/V": {"r²SCAN+rVV10": -6.32, "PBEsol": -8.46, "LDA": -3.74, "methods_agree_on_the_sign": "yes"}}, "r²SCAN+rVV10_structure_of_the_polar_phase": {"cell_A": [[10.801, 0.0, 0.0], [0.0, 10.346, 0.0], [0.075, -0.016, 9.979]], "fractional_positions": {"Sr": "0.9989 0.0073 0.0051", "Hf": "0.9838 0.9930 0.4974; 0.0142 0.7606 0.7530; 0.0137 0.7544 0.2460; 0.9783 0.4934 0.9921; 0.9791 0.5012 0.5043; 0.0151 0.2592 0.7472; 0.0107 0.2702 0.2729; 0.7696 0.9922 0.7493; 0.7645 0.9915 0.2483; 0.7380 0.7604 0.0025; 0.7332 0.7588 0.4986; 0.7620 0.4921 0.7503; 0.7652 0.4925 0.2480; 0.7276 0.2522 0.9953; 0.7283 0.2520 0.4982; 0.4843 0.9888 0.0011; 0.4818 0.9904 0.5015; 0.5189 0.7575 0.7516; 0.5153 0.7561 0.2513; 0.4882 0.4970 0.9981; 0.4847 0.4941 0.4970; 0.5142 0.2558 0.7484; 0.5139 0.2550 0.2504; 0.2641 0.9854 0.7559; 0.2643 0.9877 0.2552; 0.2358 0.7508 0.9975; 0.2298 0.7544 0.4985; 0.2682 0.4952 0.7456; 0.2655 0.4884 0.2486; 0.2529 0.2600 0.9903; 0.2358 0.2527 0.5007", "O": "0.8588 0.8534 0.8702; 0.8927 0.8616 0.6251; 0.8576 0.8643 0.3801; 0.8773 0.8417 0.1329; 0.9295 0.5921 0.8211; 0.8149 0.5957 0.5746; 0.9282 0.5929 0.3268; 0.8142 0.5875 0.0715; 0.8542 0.3610 0.8791; 0.8926 0.3656 0.6291; 0.8586 0.3580 0.3794; 0.9031 0.3597 0.1302; 0.9191 0.1046 0.8033; 0.8140 0.0901 0.5625; 0.9356 0.0921 0.3118; 0.8054 0.1012 0.0811; 0.6111 0.8914 0.8783; 0.6405 0.8882 0.6271; 0.6067 0.8875 0.3780; 0.6370 0.8915 0.1274; 0.6792 0.6543 0.8257; 0.5665 0.6556 0.5737; 0.6804 0.6544 0.3238; 0.5679 0.6571 0.0760; 0.6065 0.3898 0.8742; 0.6415 0.3871 0.6258; 0.6080 0.3889 0.3754; 0.6443 0.3858 0.1264; 0.6732 0.1536 0.8222; 0.5647 0.1539 0.5741; 0.6761 0.1543 0.3247; 0.5576 0.1562 0.0733; 0.3659 0.8564 0.8804; 0.3901 0.8613 0.6315; 0.3584 0.8564 0.3808; 0.3935 0.8611 0.1306; 0.4312 0.5957 0.8249; 0.3181 0.5939 0.5727; 0.4292 0.5897 0.3209; 0.3162 0.5852 0.0726; 0.3643 0.3621 0.8687; 0.3944 0.3603 0.6210; 0.3574 0.3558 0.3718; 0.3969 0.3601 0.1209; 0.4214 0.0986 0.8327; 0.3157 0.0938 0.5809; 0.4273 0.0918 0.3270; 0.3002 0.0902 0.0787; 0.1261 0.8755 0.8704; 0.1387 0.8926 0.6233; 0.1064 0.8853 0.3762; 0.1503 0.8708 0.1348; 0.1781 0.6463 0.8258; 0.0674 0.6566 0.5781; 0.1806 0.6497 0.3274; 0.0694 0.6433 0.0780; 0.1105 0.3835 0.8865; 0.1473 0.3839 0.6327; 0.1089 0.3967 0.3852; 0.1494 0.3467 0.1380; 0.1687 0.1455 0.8425; 0.0654 0.1603 0.5699; 0.1747 0.1508 0.3273"}}, "notes_on_the_results": {"doubts": ["The polar phase's softest strain has a modulus of 36 GPa in r²SCAN+rVV10, 26 GPa in PBEsol and 55 GPa in LDA, so the constants d that involve it are uncertain."]}, "run_times": ["one phase's search with PET-MAD, and its r²SCAN+rVV10 relaxations in our DFT code, 6 runs (95 atoms): 542 to 3,605 s each on 4 vCPUs (AMD EPYC).", "one phase's r²SCAN+rVV10 relaxations in our DFT code as a clamped film, with starts and steps from PET-MAD, 3 runs (95 atoms): 178 to 442 s each on 8 vCPUs (AMD EPYC 9755, Intel Xeon).", "r²SCAN+rVV10 relaxations and responses to fields and strains, for 2 phases, in our DFT code (95 atoms): 2,202 s on 16 vCPUs (AMD EPYC 9R45).", "the phases relaxed again in r²SCAN, in our DFT code, with steps from PET-MAD (95 atoms): 574 s on 8 vCPUs (AMD EPYC 9755).", "r²SCAN relaxations and responses to fields and strains, for 1 phase, in our DFT code (95 atoms): 1,289 s on 8 vCPUs (Intel Xeon).", "the phases relaxed again in PBEsol, in our DFT code, with steps from PET-MAD (95 atoms): 217 s on 8 vCPUs (Intel Xeon).", "PBEsol relaxations and responses to fields and strains, for 2 phases, in our DFT code (95 atoms): 3,872 s on 8 vCPUs (Intel Xeon).", "the phases relaxed again in LDA, in our DFT code, with steps from PET-MAD (95 atoms): 157 s on 8 vCPUs (AMD EPYC).", "LDA relaxations and responses to fields and strains, for 2 phases, in our DFT code (95 atoms): 3,742 s on 8 vCPUs (Intel Xeon).", "HSE06 single points in our DFT code, with a search for lower electronic states (95 atoms): 1,350 s on 16 vCPUs (Intel Xeon)."]}